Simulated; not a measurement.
{"formula": "AgSn3Te4", "space_group": "I4/mmm", "property": "relaxed structure and formation energy", "method": {"name": "r²SCAN+rVV10", "program": "our DFT code"}, "notes": ["A learned potential took the relaxation's first steps, and DFT finished it. No distortion of lower symmetry was looked for, except any that an order of spins or orbitals brings, so the crystal may be unstable against one.", "The values with spin–orbit coupling rest on a further run, with no atom moved. All the others leave it out. In our tests on six compounds, our DFT code and VASP differed by 0.01 eV per atom on average in the coupling's effect on the formation energy.", "The hull is built from a list of measured and predicted phases of these elements, in the same method. Most of those were relaxed by a learned potential and then loosely by DFT, which in a few left the potential's cell as it was.", "In our tests the cohesive energies of 22 transition metals missed by 0.4 eV per atom on average, and a compound carries its elements' errors in proportion.", "The states at the Fermi level are averaged over about 0.1 eV.", "A label such as Sn1 counts that element's sites, in the structure's order.", "The formation energy is relative to fcc Ag, grey Sn and trigonal Te."], "values": {"formation_energy_eV_per_atom": -0.219, "energy_above_hull_meV_per_atom": 27, "cohesive_energy_eV_per_atom": 3.17, "band_gap_eV": 0.0, "states_at_fermi_level_per_eV_per_atom": 0.4, "unenhanced_sommerfeld_coefficient_mJ_per_K2_per_mol_of_atoms": 0.94, "density_g_per_cm3": 6.87, "volume_Å3_per_atom": 29.43, "magnetic_order": "none", "formation_energy_with_spin_orbit_eV_per_atom": -0.209, "band_gap_with_spin_orbit_eV": 0.0, "states_at_fermi_level_with_spin_orbit_per_eV_per_atom": 0.4, "dimensions_of_bonding": 3, "is_polar": false, "nearest_neighbours_Å": {"Ag–Te": 3.03, "Sn–Te": 3.09}, "neighbours": {"Ag": "6 Te (2 at 3.03 and 4 at 3.09 Å) [AgTe₆ octahedron]", "Sn1": "6 Te (4 at 3.09 and 2 at 3.14 Å) [SnTe₆ octahedron]", "Sn2": "6 Te at 3.09 Å [SnTe₆ octahedron]", "Te1": "4 Sn at 3.09 Å and 2 Ag at 3.09 Å", "Te2": "1 Ag at 3.03 Å and 5 Sn (4 at 3.09 and 1 at 3.14 Å)"}, "lowest_mixture_of_other_formulas": [{"formula": "SnTe", "space_group": "Fm-3m", "share_of_atoms": 0.5, "formation_energy_eV_per_atom": -0.283, "structure_is_from": "the Materials Project"}, {"formula": "AgSnTe2", "space_group": "R-3m", "share_of_atoms": 0.5, "formation_energy_eV_per_atom": -0.208, "structure_is_by_analogy": true}], "energy_above_that_mixture_meV_per_atom": 27}, "structure": {"cell": {"a": 6.176, "c": 12.343}, "sites": [["Ag", "2a", 0, 0, 0], ["Sn", "2b", 0, 0, 0.5], ["Sn", "4d", 0, 0.5, 0.25], ["Te", "4c", 0, 0.5, 0], ["Te", "4e", 0, 0, 0.2457]], "relaxed_in": "r²SCAN+rVV10", "before_relaxation": {"source": "a calculated one from the Alexandria database", "space_group": "I4/mmm", "cell": {"a": 6.237, "c": 12.554}, "sites": [["Ag", "2a", 0, 0, 0], ["Sn", "2b", 0, 0, 0.5], ["Sn", "4d", 0, 0.5, 0.25], ["Te", "4c", 0, 0.5, 0], ["Te", "4e", 0, 0, 0.2438]]}}, "notes_on_the_results": {"notes": ["Through its 6 Te, Ag shares edges with 12 Sn, and corners with 4 Ag (Ag–Te–Ag 180°) and 2 Sn. Through its 6 Te, Sn1 shares edges with 4 Ag and 8 Sn, and corners with 2 Ag and 4 Sn (Sn–Te–Sn 180°). Through its 6 Te, Sn2 shares edges with 4 Ag and 8 Sn, and corners with 6 Sn (Sn–Te–Sn 178 to 180°).", "Another structure of this formula, one from Alexandria in space group P2/c, lies 9 meV per atom below the crystal. That structure has a formation energy of −0.228 eV per atom and 29.4 Å³ per atom, and is listed with 16 atoms in its primitive cell. On its own mesh of k-points, that structure's gap is zero in r²SCAN+rVV10.", "No lower state came from starting with parallel spins."], "on_the_method": {"known_error": "On compounds with a large volume per atom in our tests, it missed measured formation enthalpies by 0.06 eV per atom and volumes by 1.7% on average. Its competing phases and elements may have used any of our builds. Put on one zero, their energies agreed within 0.13 meV per atom in nine of ten, but about one magnetic run in fifty ended in another state."}}, "run_times": {"relaxation_and_ground_state": ["The learned potential PET-MAD, first guess at the structure, which DFT may not use (8 atoms): 14 s on 4 vCPUs (AMD EPYC).", "Our DFT code, r²SCAN+rVV10 single point, 5 runs (8 atoms): from 10 s (36 k-points, spin-polarised) to 18 s (392 k-points) on 4 vCPUs (AMD EPYC), summing to 68 s.", "Our DFT code, r²SCAN+rVV10 relaxation, 2 runs (8 atoms): 9 s (147 k-points, 5 steps) and 11 s (392 k-points, 4 steps) on 16 vCPUs (AMD EPYC).", "Our DFT code, r²SCAN+rVV10 single point with band energies (8 atoms, 200 k-points, bands at 102 k-points): 9 s on 16 vCPUs (AMD EPYC).", "Our DFT code, r²SCAN+rVV10 single point with density of states (8 atoms, 75 k-points, 600-point k-mesh for the density of states): 17 s on 4 vCPUs (AMD EPYC).", "Our DFT code, r²SCAN+rVV10+SOC single point with density of states (8 atoms, 75 k-points, 600-point k-mesh for the density of states): 21 s on 16 vCPUs (AMD EPYC).", "Together these used 20 vCPU-minutes."]}}